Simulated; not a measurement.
{"fragment": "SiCl4", "formula": "SiCl4", "face": "Rh(211)", "about": "Part of a network of reactions for the thermal atomic layer deposition of Rh on itself. The slab was cut from the crystal at rev-vdW-DF2's lattice (a = 3.811 Å), and is 8.4 Å thick, with its lowest 50% of atoms held. It has (111) terraces three atoms wide, between (100) steps. In rev-vdW-DF2's tests of this slab with Cl, CO and an adatom, a finer k-mesh than the energies' moved an energy of adsorption by up to 0.02 eV (1.3%), a wider cell (where the site was the same) by 0.006 eV (0.4%), and more held layers by 0.03 eV (1.7%), where the percentages are of those energies' mean size. The clean slab has no moment in rev-vdW-DF2, but r²SCAN+rVV10 has a magnetic state that is 2 meV an atom lower, which isn't used.", "method": "Plane-wave PAW DFT. rev-vdW-DF2 made the structures and vibrations, from starts that learned potentials proposed, and r²SCAN+rVV10, optB88-vdW and RPBE are single points on those structures. optB88-vdW is close kin to rev-vdW-DF2, so their agreement shows little, and RPBE has no dispersion, so it binds large fragments too weakly. A star marks what is adsorbed. Each fragment is alone in its cell on a clean face, where a film that grows is crowded and rough. Energies are electronic, with no zero-point energy unless they say so. The slab is Rh72, with its lowest 36 atoms held, in a cell of 1.07 nm² by 27.5 Å, with a dipole correction. Its k-mesh is 2×2 shifted for structures and 3×3 for energies, which are extrapolated from a Gaussian smearing of 0.2 eV. Each energy had a search for lower electronic states. rev-vdW-DF2's also tested for a magnet, and the other methods have spin only where it found one. Free molecules and solids were relaxed in rev-vdW-DF2 too, in cells and meshes of their own, and each method has one cutoff for them and the slab. Atoms count as bonded within 1.22 times the sum of their covalent radii plus 0.1 Å, and hollows of different stacking aren't told apart. Wavenumbers are with the slab held still, so by the reduced mass the stretch of a bond to one of its atoms is too low, by up to about half where that atom is much the lighter.", "search": "The learned potential PET-MAD relaxed 112 starts, which were made by bringing the free molecule down onto the face, so a form that lies behind a barrier isn't among them. It then tried 96 changes to the lowest. Another learned potential relaxed 144 more starts. DFT relaxed 5 of the proposed structures.", "known_errors": ["Against 9 binding energies of H, O and small molecules on Ru, Rh and Ir, derived from measurements, the mean absolute error was 0.33 eV (29% of the mean size) in rev-vdW-DF2, 0.49 (43%) in r²SCAN+rVV10, 0.33 (29%) in optB88-vdW and 0.29 (25%) in RPBE. In rev-vdW-DF2, all of them were too strong. RPBE's error is mostly that of NH₃ and two alkanes, which it binds too weakly or not at all. In rev-vdW-DF2, 7 differences between them of over 0.2 eV (0.61 on average) were 25% off, and 100% had the right sign. So rev-vdW-DF2 missed our pass mark (0.2 eV and 25%, with differences under 50% off and 85% right in sign). Trends between faces are barely tested. No measured case had a halogen, a precursor or a large ligand, or was on Mo or a compound.", "A random 75 early fragments were searched again, about three times as hard and from another seed. In rev-vdW-DF2 that found a state over 0.1 eV lower (3% of a mean formation energy) in 6 of them, by at most 0.8 eV. The larger ones among them had had about 50 to 65 starts on PET-MAD, where later ones have 112."], "adsorption_energy_eV": {"reaction": "SiCl4(g) → SiCl4*", "rev-vdW-DF2": -0.84, "r²SCAN+rVV10": -1.1, "optB88-vdW": -0.92, "RPBE": 0.25, "range": "1.35 eV, 174% of their mean size (0.26 eV without RPBE)", "signs": "differ, but only by RPBE's"}, "formation_energy_eV": {"reaction": "4 HCl(g) + SiH4(g) → SiCl4* + 4 H2(g)", "rev-vdW-DF2": -4.0, "r²SCAN+rVV10": -4.42, "optB88-vdW": -4.17, "RPBE": -2.5, "range": "1.92 eV, 51% of their mean size (0.42 eV without RPBE)", "signs": "agree"}, "desorption": {"about": "Whole, by detailed balance with an ideal gas, assuming that every collision sticks with no barrier, on 15 sites a nm². It may react sooner. The adsorbate's atoms vibrate harmonically on a rigid slab, with imaginary modes and those under 50 cm⁻¹ raised to that, which understates the entropy of what is loosely bound.", "°C": [200, 300, 400], "rev-vdW-DF2_zero_point_change_on_adsorbing_eV": 0.01, "free_energy_of_adsorption_at_10_Pa_eV": {"rev-vdW-DF2": [0.36, 0.6, 0.83], "r²SCAN+rVV10": [0.11, 0.34, 0.57], "optB88-vdW": [0.29, 0.52, 0.76]}, "log10_rate_constant_per_s": {"rev-vdW-DF2": [7.6, 9.0, 9.9], "r²SCAN+rVV10": [4.9, 6.8, 8.0], "optB88-vdW": [6.9, 8.4, 9.4], "range": [2.7, 2.2, 1.9]}, "unbound_at_this_structure_or_too_weakly_bound_for_a_rate_in": ["RPBE"]}, "in_rev-vdW-DF2": {"bonded": "Cl to 1 Rh (×2)", "bonds_to_the_slab_Å": {"Cl4–Rh(s)": [2.5], "Cl5–Rh(s)": [2.5]}, "own_bonds_Å": {"Cl1–Si2": 2.02, "Si2–Cl3": 2.04, "Si2–Cl4": 2.08, "Si2–Cl5": 2.08}, "bader_charge_e": 0.01, "bader_charges_e": {"Cl1": -0.72, "Si2": 2.81, "Cl3": -0.71, "Cl4": -0.68, "Cl5": -0.69}, "work_function_eV": {"clean": 5.15, "with_it": 4.44}, "d_band_centre_of_the_bonded_atoms_when_clean_eV": -1.6, "largest_move_of_a_slab_atom_Å": 0.05, "wavenumbers_cm-1": "15 19 32 42 76 86 146 157 191 198 199 360 512 557 597", "poses_and_their_eV_above_it_on_the_structures_mesh": [["Cl to 1 Rh (×2)", 0.0], ["Cl to 1 Rh (×2)", 0.03], ["Cl to 1 Rh", 0.11]], "structure_Å": "Cl1 0.00 0.00 2.41; Si2 -1.19 -1.45 3.15; Cl3 -1.18 -1.45 5.19; Cl4 -0.56 -3.32 2.51; Cl5 -3.15 -1.21 2.51; Rh(s) -0.92 -3.28 0.03; Rh(s) -3.03 -1.55 0.03"}, "run_times": ["a search for a fragment's poses with the learned potential PET-MAD (77 atoms): 778 s on 16 vCPUs (Intel Xeon).", "relaxations with a learned potential, and not DFT (77 atoms): 17 s on one shared H100.", "rev-vdW-DF2 relaxation of a slab, 6 runs (72 to 77 atoms): 34 to 188 s each on 16 vCPUs (AMD EPYC, Intel Xeon).", "rev-vdW-DF2 single point on a slab, with a search for lower electronic states, 3 runs (72 to 77 atoms): 21 to 348 s each on 16 vCPUs (AMD EPYC).", "r²SCAN+rVV10 single point on a slab, with a search for lower electronic states, 2 runs (72 to 77 atoms): 139 to 187 s each on 16 vCPUs (AMD EPYC).", "optB88-vdW single point on a slab, with a search for lower electronic states, 2 runs (72 to 77 atoms): 38 to 89 s each on 16 vCPUs (AMD EPYC).", "RPBE single point on a slab, with a search for lower electronic states, 2 runs (72 to 77 atoms): 29 to 64 s each on 16 vCPUs (AMD EPYC, Intel Xeon).", "rev-vdW-DF2 force constants of an adsorbate by finite differences in the DFT code (77 atoms): 659 s on 16 vCPUs (AMD EPYC)."]}